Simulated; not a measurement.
{"formula": "Sr2Sb2O2Te3", "space_group": "C2/m", "property": "dielectric response", "method": {"name": "r²SCAN perturbation theory for the field, and r²SCAN+rVV10 finite displacements for the vibrations, at 0 K", "program": "dft", "known_error": "In our tests against measurements, in r²SCAN, electronic permittivities of main-group and closed-shell compounds were typically 4% too high (65 crystals), and static ones over 40 were from 6 to 130% too high, the largest worst (8, mostly measured at room temperature)."}, "notes": ["In our tests on crystals that have gaps under 1.5 eV and no Pb or Bi, the electronic permittivity was up to 40% off.", "The indices and the reflectance, at normal incidence, hold well below the gap and above the vibrations, and the polarisability is by Clausius and Mossotti's relation. A single permittivity is a mean over directions, and the single index and the reflectance follow from the mean electronic permittivity. The principal indices are listed lowest first, and the birefringence is their spread.", "Tensors have x along a and y in the plane of a and b, and a Born tensor is that of the atom at its site's listed position, with a row for each direction of the field. An element's sites are numbered in the structure's order.", "The listed frequencies are harmonic, at Γ and transverse, with each degenerate set given once. Stability away from Γ wasn't calculated.", "The values leave out spin–orbit coupling.", "The remaining notes are on the crystal's structure and ground state.", "Without spin–orbit coupling, a narrow gap in r²SCAN+rVV10 of a compound of Sb, Te, Hg or Tl can be too wide as well as too narrow."], "caution": "Some of these results are doubtful; see the notes after them.", "structure": {"cell": {"a": 13.977, "b": 4.225, "c": 9.596, "beta": 121.16}, "sites": [["Sr", "4i", 0.1167, 0, 0.4064], ["Sb", "4i", 0.3103, 0, 0.8535], ["O", "4i", 0.3122, 0, 0.6483], ["Te", "2a", 0, 0, 0], ["Te", "4i", 0.3706, 0, 0.2849]], "relaxed_in": "r²SCAN+rVV10", "starting_structure": "a guess, made by putting other elements into another crystal's structure, and relaxing or resizing it with learned potentials"}, "values": {"static_permittivity": 79.0, "electronic_permittivity": 14.6, "ionic_permittivity": 64.4, "refractive_index": 3.82, "principal_refractive_indices": [2.361, 4.092, 4.642], "birefringence": 2.281, "reflectance_below_the_gap": 0.343, "electronic_polarisability_Å3_per_formula_unit": 47.4, "static_permittivity_tensor": [[34.6, 0, 20.7], [0, 175, 0], [20.7, 0, 26.9]], "electronic_permittivity_tensor": [[12.7, 0, 5.37], [0, 21.5, 0], [5.37, 0, 9.63]], "born_charges_e": [{"site": "Sr", "mean": 3.12, "tensor": [[2.73, 0, 1.09], [0, 2.91, 0], [0.1, 0, 3.72]]}, {"site": "Sb", "mean": 5.47, "tensor": [[4.46, 0, 1.22], [0, 8.66, 0], [1.39, 0, 3.29]]}, {"site": "O", "mean": -2.66, "tensor": [[-2.21, 0, 0.27], [0, -2.42, 0], [0.76, 0, -3.35]]}, {"site": "Te1", "mean": -3.95, "tensor": [[-3.61, 0, -1.74], [0, -5.64, 0], [-1.99, 0, -2.59]]}, {"site": "Te2", "mean": -3.95, "tensor": [[-3.17, 0, -1.71], [0, -6.33, 0], [-1.26, 0, -2.36]]}], "infrared_active_frequencies_cm-1": [51, 52, 85, 91, 100, 110, 117, 125, 167, 297, 310, 540], "permittivity_that_each_adds": [6.83, 50.2, 0.21, 0.9, 1.03, 0.2, 1.37, 1.78, 0.26, 0.72, 0.52, 0.38], "other_optical_frequencies_cm-1": [62, 66, 78, 91, 99, 113, 120, 153, 161, 303, 315, 581], "highest_polar_longitudinal_frequency_cm-1": 592}, "ground_state": {"method": "r²SCAN+rVV10", "program": "dft", "energy_above_hull_meV_per_atom": 0, "magnetic_order": "none"}, "notes_on_the_results": {"notes": ["The least direct gap is only 0.77 eV in r²SCAN+rVV10, whose gaps are usually too narrow, so the electronic permittivity and the figures that grow with it may be too large. In our tests r²SCAN's ε∞ was 7% above measurement in GaAs, but 29% in Cu₂O, whose band edge has d states.", "Of the 64.4 that the ions add to the mean permittivity, 50.2 comes from the vibration at 52 cm⁻¹ (kinetic energy 51% Te and 42% Sb) and 6.83 from that at 51 cm⁻¹ (71% Te and 25% Sr). The polar vibrations' mean frequency, weighted by what each adds and taken over inverse squares, is 55 cm⁻¹.", "The lowest optical vibration's kinetic energy is 71% Te and 25% Sr, and the highest one's 91% O.", "The structure's symmetry forbids piezoelectricity."]}, "run_times": {"this_property": ["r²SCAN+rVV10 finite-difference Γ-point phonons with their ground state (9 atoms, 189 k-points): 2.0 min on 16 vCPUs (AMD EPYC).", "r²SCAN DFPT permittivity and Born charges with their ground state (9 atoms, 189 k-points, further k-points of its own for the field's response): 88 s on 16 vCPUs (AMD EPYC).", "Together these used 56 vCPU-minutes."]}}